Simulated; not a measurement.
{"material": "amorphous SiO₂/largely crystalline HfO₂ with an oxide layer of 75% Mo and 25% Gd", "family": "dipole layers between amorphous silica and largely crystalline hafnia", "design": {"dopant": "Mo", "codopant": "Gd", "share": 25}, "added_cations_1e14_per_cm2": {"Gd": 1.81, "Mo": 5.44}, "method": "Learned potentials made this structure. NEP89 quenched the two films, and PET-MAD relaxed them, and then, with every mass set to 25 u, melted the middle of the stack at 5000 K, held it at 3200 K for 4.5 ps, cooled it to 1400 K in 9 ps and then to 100 K, and relaxed it. r²SCAN in VASP at 420 eV (PAW, Γ point, dipole correction) then relaxed it for up to 12 steps, towards 0.12 eV/Å. Atoms tagged 0 stayed where the potentials put them, and those tagged 2 moved as one body. A threshold shift is the vacuum step of a blank, which is the same stack with a layer of HfO₂, less this stack's. The learned potential is poor for open 4f shells, so it melted Y in place of Gd, and only the DFT relaxation tells the two apart. There Gd is trivalent, with its 4f electrons held in the core, so their levels are left out of the gap. Our DFT code has no PAW file of Eu, Gd or Yb with 4f in the core, so VASP calculated these cells. The undoped ones are our DFT code's.", "check_against_measurements": "This method missed its check: for six elements, differences between mean shifts were 0.32 V off, where 0.25 was allowed and predicting no change gives 0.44. That supports a large change's direction, and not its size. The other quantities are unchecked. Measured with Gd alone, in other stacks: about −0.35 V from a cap of unknown dose, though +0.11 V without the gate's silicon overlayer (Caraveo-Frescas et al., Applied Physics Letters, 2012). No measured shift was compared for Mo.", "limits": "There is no silicon channel, gate metal or fixed charge, and the layer was put at the interface by hand. The potentials have no explicit long-range electrostatics. PET-MAD's energies favour large dipoles more than r²SCAN's do, so it probably exaggerates differences between layers. The slab's free faces can set its gap. The melt's height is fixed by an assumed volume for each oxide, which the added thickness mostly repeats.", "note": "This is one small glass. Its step scatters from glass to glass by 0.6 to 1.2 V, depending on the layer, so only the mean of many is a prediction. A state's shares are of its weight inside VASP's PAW spheres, and another division would give other shares.", "zero_of_the_shifts": "The blank only adds HfO₂ to HfO₂, which should shift nothing, yet its vacuum step lies 0.26 ± 0.05 V from that of the stack with no layer, for an unknown cause. So the zero of these shifts is unsure by about that much, and those from the blank were mostly more negative than the measured ones.", "threshold_shift_of_all_cells_V": {"mean": -0.372, "standard_error": 0.076, "cells": 127, "mean_from_the_stack_with_no_layer": -0.111}, "r2SCAN": {"vacuum_step_hafnia_less_silica_eV": -0.945, "slab_gap_eV": 2.005, "highest_filled_state_shares": {"O": 0.92, "Si": 0.0, "Hf": 0.08, "Gd": 0.0, "Mo": 0.0}, "lowest_empty_state_shares": {"O": 0.23, "Si": 0.0, "Hf": 0.01, "Gd": 0.03, "Mo": 0.73}, "threshold_shift_V": -0.757, "largest_force_left_eV_per_angstrom": 0.339, "dopants": {"Gd": {"effective_coordination_number": 5.84, "oxygen_bond_angstrom": 2.273, "share_of_its_oxygens_on_Si": 0.27, "share_of_its_oxygens_on_Hf": 0.36}, "Mo": {"effective_coordination_number": 4.03, "oxygen_bond_angstrom": 1.797, "share_of_its_oxygens_on_Si": 0.12, "share_of_its_oxygens_on_Hf": 0.5}}, "Si_O_Si_bridges": 45, "oxygens_on_one_Si": 6, "O_O_bonds": 0}, "structure_from_the_learned_potentials": {"cell_angstrom": [10.5, 10.5, 30.0], "elements": "O O O O O Si Si Si Si O Si Si O O O O O O O O Si Si O O Si Si O O O O Si O O Si Si O O Si O O Si Si Si Si O Si O O O O O O Si Si O O O Si O O O O O Si O O O O O Si O O Hf O Hf Hf Hf Hf O O O O O O O O O O O Hf O O O O O O O O O O O O O O Hf Hf Hf O O O O O Hf Hf Hf O O O O O Hf Hf Hf Hf Hf Hf O Hf O Hf Hf O O O O O Hf Hf O O Hf O O O O O Gd O O Mo O O Mo Gd O Mo Mo O O O O O O O O Mo O O Mo O O O O", "tags": "01101001111001001110010101100011110000111111101110000111000000000011100122111121112121122122212112121221121221212121121212212222112211112122211211111111111111111111111111111", "positions_angstrom": [[1.5, 6.109, 8.408], [9.21, 0.107, 9.556], [9.048, 5.468, 11.727], [9.453, 1.032, 5.081], [2.314, 10.321, 12.259], [4.208, 8.184, 6.087], [9.647, 2.476, 5.876], [8.562, 6.52, 10.556], [0.858, 10.144, 12.91], [3.275, 9.172, 9.934], [7.052, 4.495, 9.334], [3.072, 6.487, 8.275], [7.533, 4.379, 7.778], [3.26, 8.496, 15.899], [8.498, 3.562, 5.463], [2.8, 2.696, 7.401], [2.054, 1.622, 9.613], [0.245, 3.641, 10.26], [3.582, 8.119, 12.522], [9.347, 2.106, 7.44], [7.524, 4.675, 6.191], [9.383, 3.935, 11.148], [7.769, 8.031, 7.52], [2.935, 3.943, 10.234], [6.704, 9.218, 7.55], [0.219, 7.018, 8.715], [5.302, 10.138, 17.476], [3.265, 4.152, 5.316], [8.193, 6.123, 5.807], [9.105, 8.671, 5.28], [1.711, 2.949, 10.52], [5.099, 6.019, 14.222], [8.59, 8.13, 10.762], [4.25, 4.872, 10.324], [9.963, 10.041, 5.593], [0.976, 9.902, 5.073], [5.645, 8.907, 6.365], [2.952, 1.328, 8.265], [4.842, 10.321, 11.221], [1.665, 2.591, 12.106], [4.553, 4.701, 13.434], [3.481, 9.399, 11.58], [9.725, 9.265, 10.355], [0.456, 2.521, 13.192], [9.66, 6.089, 9.453], [2.338, 2.895, 5.844], [5.208, 7.264, 17.116], [3.784, 6.331, 9.75], [7.151, 6.018, 9.947], [3.351, 7.867, 7.44], [0.69, 3.065, 5.712], [9.98, 10.101, 7.215], [4.397, 5.188, 5.954], [4.676, 10.009, 9.597], [5.884, 9.156, 8.96], [4.717, 4.996, 11.86], [5.934, 4.643, 5.751], [2.359, 10.478, 5.688], [3.961, 5.355, 7.523], [3.424, 9.337, 5.267], [2.252, 0.192, 7.321], [2.692, 1.472, 5.094], [4.458, 0.77, 8.529], [8.807, 7.499, 6.413], [10.143, 7.243, 7.276], [4.354, 6.725, 5.34], [0.361, 8.419, 9.531], [8.084, 3.567, 10.218], [5.486, 4.137, 9.53], [9.003, 0.622, 7.997], [7.481, 0.161, 7.567], [0.348, 0.974, 13.65], [4.008, 5.076, 24.498], [5.158, 3.326, 24.922], [8.456, 8.669, 20.843], [5.777, 3.159, 19.553], [0.507, 6.877, 19.657], [5.714, 10.283, 19.612], [10.407, 3.335, 24.927], [2.296, 7.874, 19.019], [4.213, 3.414, 20.879], [8.658, 7.575, 14.59], [2.715, 3.333, 24.873], [9.844, 1.501, 19.186], [5.478, 5.077, 23.109], [7.137, 4.87, 19.319], [9.491, 6.895, 21.102], [5.477, 8.578, 23.106], [10.404, 10.334, 24.921], [6.288, 6.927, 19.08], [7.962, 10.333, 24.872], [8.004, 8.582, 22.915], [5.478, 1.58, 23.104], [4.191, 10.287, 21.021], [2.713, 10.33, 24.869], [6.92, 10.295, 21.284], [9.475, 3.322, 20.872], [2.757, 1.585, 22.914], [1.046, 10.163, 17.976], [2.755, 8.584, 22.909], [9.473, 10.439, 21.085], [5.155, 10.329, 24.919], [5.152, 6.827, 24.921], [7.301, 8.742, 19.189], [3.432, 6.648, 17.896], [1.343, 10.335, 23.396], [3.143, 1.6, 20.771], [8.006, 5.081, 22.917], [10.403, 6.831, 24.922], [5.337, 3.334, 13.81], [7.961, 6.835, 24.872], [7.028, 1.52, 19.343], [6.596, 3.329, 23.397], [8.35, 1.608, 20.83], [1.346, 3.335, 23.398], [6.068, 8.86, 15.017], [6.985, 6.824, 21.064], [8.007, 1.584, 22.916], [1.958, 5.273, 19.162], [7.965, 3.332, 24.874], [3.159, 5.155, 20.847], [4.005, 8.578, 24.495], [9.256, 8.582, 24.5], [8.439, 5.124, 20.856], [6.592, 6.829, 23.397], [9.259, 5.081, 24.501], [2.711, 6.834, 24.865], [4.011, 1.579, 24.497], [4.155, 6.777, 21.39], [0.494, 3.446, 19.41], [6.594, 10.33, 23.396], [0.227, 8.584, 23.11], [1.129, 3.662, 17.255], [1.751, 1.722, 19.382], [9.908, 5.232, 19.32], [2.684, 5.693, 16.303], [9.259, 1.584, 24.501], [3.262, 8.426, 20.836], [0.229, 1.588, 23.11], [2.756, 5.079, 22.912], [1.341, 6.833, 23.394], [3.286, 2.854, 15.91], [4.804, 8.372, 19.452], [0.227, 5.083, 23.108], [10.303, 9.749, 11.77], [2.988, 4.713, 13.863], [6.738, 6.766, 15.45], [8.992, 3.461, 17.665], [6.918, 3.278, 21.287], [2.03, 3.958, 15.776], [9.58, 3.03, 12.487], [6.704, 0.928, 13.058], [0.46, 0.062, 19.5], [2.98, 6.961, 14.187], [0.871, 8.984, 14.09], [10.355, 7.681, 15.013], [4.75, 9.497, 15.959], [1.624, 6.85, 21.296], [1.663, 10.237, 20.996], [7.598, 6.335, 17.472], [6.068, 3.51, 17.514], [7.588, 4.688, 15.514], [4.459, 0.489, 14.929], [4.551, 1.52, 19.29], [10.156, 8.742, 19.502], [5.906, 1.648, 14.34], [7.034, 1.711, 15.59], [0.747, 6.287, 14.445], [7.617, 4.397, 17.262], [4.574, 5.525, 19.1], [0.039, 7.715, 16.709], [0.752, 3.367, 14.538], [1.631, 3.497, 21.183]]}, "structure_after_r2SCAN": {"cell_angstrom": [10.5, 10.5, 30.0], "elements": "O O O O O Si Si Si Si O Si Si O O O O O O O O Si Si O O Si Si O O O O Si O O Si Si O O Si O O Si Si Si Si O Si O O O O O O Si Si O O O Si O O O O O Si O O O O O Si O O Hf O Hf Hf Hf Hf O O O O O O O O O O O Hf O O O O O O O O O O O O O O Hf Hf Hf O O O O O Hf Hf Hf O O O O O Hf Hf Hf Hf Hf Hf O Hf O Hf Hf O O O O O Hf Hf O O Hf O O O O O Gd O O Mo O O Mo Gd O Mo Mo O O O O O O O O Mo O O Mo O O O O", "tags": "01101001111001001110010101100011110000111111101110000111000000000011100122111121112121122122212112121221121221212121121212212222112211112122211211111111111111111111111111111", "positions_angstrom": [[1.5, 6.109, 8.408], [9.234, 0.112, 9.566], [9.053, 5.502, 11.729], [9.453, 1.032, 5.081], [2.353, 10.399, 12.216], [4.208, 8.184, 6.087], [9.647, 2.476, 5.876], [8.564, 6.546, 10.554], [0.929, 10.215, 12.933], [3.304, 9.222, 9.916], [7.076, 4.494, 9.336], [3.072, 6.487, 8.275], [7.533, 4.379, 7.778], [3.44, 8.585, 15.865], [8.498, 3.562, 5.463], [2.8, 2.696, 7.401], [2.056, 1.642, 9.609], [0.272, 3.686, 10.268], [3.727, 8.213, 12.436], [9.347, 2.106, 7.44], [7.524, 4.675, 6.191], [9.41, 3.967, 11.167], [7.769, 8.031, 7.52], [2.968, 3.963, 10.219], [6.704, 9.218, 7.55], [0.228, 7.035, 8.715], [5.654, 10.389, 17.289], [3.265, 4.152, 5.316], [8.193, 6.123, 5.807], [9.105, 8.671, 5.28], [1.736, 2.978, 10.514], [5.287, 6.114, 14.113], [8.604, 8.152, 10.788], [4.29, 4.88, 10.281], [9.963, 10.041, 5.593], [0.976, 9.902, 5.073], [5.645, 8.907, 6.365], [2.952, 1.328, 8.265], [4.877, 10.429, 11.175], [1.722, 2.645, 12.1], [4.735, 4.776, 13.368], [3.532, 9.504, 11.548], [9.752, 9.285, 10.397], [0.541, 2.602, 13.219], [9.666, 6.115, 9.458], [2.338, 2.895, 5.844], [5.534, 7.703, 16.876], [3.806, 6.344, 9.733], [7.163, 6.025, 9.935], [3.351, 7.867, 7.44], [0.69, 3.065, 5.712], [9.98, 10.101, 7.215], [4.397, 5.188, 5.954], [4.711, 10.034, 9.582], [5.902, 9.15, 8.966], [4.819, 5.041, 11.786], [5.934, 4.643, 5.751], [2.359, 10.478, 5.688], [3.961, 5.355, 7.523], [3.424, 9.337, 5.267], [2.252, 0.192, 7.321], [2.692, 1.472, 5.094], [4.458, 0.77, 8.529], [8.807, 7.499, 6.413], [10.143, 7.243, 7.276], [4.354, 6.725, 5.34], [0.367, 8.428, 9.546], [8.11, 3.582, 10.235], [5.508, 4.123, 9.486], [9.003, 0.622, 7.997], [7.481, 0.161, 7.567], [0.391, 1.047, 13.641], [4.506, 5.472, 24.258], [5.656, 3.721, 24.682], [8.939, 9.06, 20.612], [6.248, 3.515, 19.344], [0.96, 7.269, 19.386], [6.189, 10.658, 19.394], [10.906, 3.731, 24.686], [2.788, 8.284, 18.816], [4.675, 3.809, 20.612], [9.062, 7.941, 14.954], [3.214, 3.729, 24.633], [10.308, 1.952, 19.008], [5.976, 5.473, 22.868], [7.594, 5.216, 19.118], [9.938, 7.272, 20.819], [5.975, 8.974, 22.866], [10.902, 10.73, 24.681], [6.701, 7.303, 18.935], [8.46, 10.728, 24.632], [8.502, 8.978, 22.674], [5.977, 1.976, 22.864], [4.678, 10.679, 20.809], [3.211, 10.726, 24.629], [7.418, 10.683, 21.05], [9.938, 3.71, 20.729], [3.255, 1.981, 22.674], [1.342, 10.594, 17.715], [3.253, 8.98, 22.669], [9.96, 10.851, 20.842], [5.653, 10.725, 24.679], [5.651, 7.223, 24.681], [7.787, 9.095, 18.971], [3.743, 6.953, 17.67], [1.841, 10.731, 23.156], [3.644, 1.967, 20.554], [8.504, 5.477, 22.677], [10.902, 7.227, 24.682], [5.519, 3.426, 13.743], [8.459, 7.231, 24.632], [7.5, 1.898, 19.113], [7.094, 3.725, 23.157], [8.811, 2.005, 20.606], [1.844, 3.731, 23.158], [6.26, 9.096, 14.754], [7.453, 7.199, 20.849], [8.506, 1.98, 22.676], [2.451, 5.708, 18.912], [8.463, 3.728, 24.633], [3.628, 5.557, 20.618], [4.504, 8.974, 24.255], [9.754, 8.978, 24.26], [8.918, 5.498, 20.625], [7.09, 7.225, 23.157], [9.757, 5.477, 24.261], [3.21, 7.23, 24.625], [4.509, 1.974, 24.257], [4.628, 7.156, 21.157], [0.935, 3.78, 19.277], [7.092, 10.726, 23.156], [0.725, 8.98, 22.87], [1.471, 3.907, 17.195], [2.215, 2.066, 19.211], [10.4, 5.562, 19.131], [3.083, 5.791, 16.172], [9.758, 1.98, 24.261], [3.739, 8.815, 20.62], [0.727, 1.984, 22.87], [3.255, 5.475, 22.672], [1.839, 7.229, 23.153], [3.545, 2.942, 15.827], [5.317, 8.771, 19.307], [0.725, 5.479, 22.868], [10.367, 9.72, 11.822], [3.161, 4.778, 13.794], [6.993, 7.041, 15.208], [9.358, 3.818, 17.423], [7.388, 3.641, 21.064], [2.326, 4.084, 15.672], [9.654, 3.109, 12.527], [6.834, 1.002, 12.957], [0.911, 0.466, 19.308], [3.174, 7.071, 14.118], [1.126, 9.127, 14.179], [10.751, 7.889, 15.311], [5.006, 9.567, 15.897], [2.093, 7.242, 21.05], [2.157, 10.602, 20.776], [7.866, 6.659, 17.232], [6.425, 3.858, 17.305], [7.96, 4.979, 15.261], [4.593, 0.569, 14.836], [5.028, 1.88, 19.074], [10.656, 9.144, 19.363], [6.028, 1.711, 14.251], [7.187, 1.781, 15.473], [0.926, 6.452, 14.584], [7.976, 4.732, 17.021], [5.027, 5.973, 18.859], [0.595, 7.708, 17.017], [0.955, 3.453, 14.526], [2.12, 3.904, 20.964]]}, "run_times": ["melt and quench of 2 cells with the learned potential PET-MAD, 64 runs (173 atoms): 2,677 to 6,083 s each on 4 vCPUs (AMD EPYC, Intel Xeon).", "r²SCAN relaxation in VASP, 128 runs (173 atoms): 1,698 to 10,120 s each on 16 vCPUs (AMD EPYC, Intel Xeon).", "HSE06 single point in VASP, 4 runs (173 atoms): 1,449 to 2,208 s each on 16 vCPUs (AMD EPYC, Intel Xeon)."]}